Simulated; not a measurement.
{"material": "P-6m2 TaN(11-20) on P4₂/mnm TaO₂(100)", "family": "joints between two conductors", "design": {"substrate": "TaO2", "film": "TaN P-6m2", "fit": 1}, "method": "One abrupt interface between two stoichiometric slabs in vacuum, at 0 K, with the film strained to the substrate. Indices are on the axes of each space group's standard setting. Each crystal was relaxed beforehand in r²SCAN+rVV10 in VASP. The learned potential PET-MAD ranked its faces and endings, and with D3 chose the arrangement, and but for magnetic metals and some other magnets set the film's thinning and inner displacements and each slab's far face, which DFT holds as they are. r²SCAN+rVV10 in our DFT code (PAW, 480 eV, dipole correction) relaxed up to 6 Å on each side of the interface, and the same atoms of each slab alone, for up to three pairs of endings. The values are those of the pair with the highest work of separation less the cost of its two cuts, which is the potential's less what the bare slabs gain in DFT.", "check_against_measurements": {"summary": "The works were compared with published values for 30 pairs. The 6 pairs of solid elements, whose values rest on estimated surface energies, were 0.27 J/m² off (root mean square), but the 24 of a metal on a carbide, nitride or boride, mostly measured as liquid drops and then raised by 28% (the median by which the solid metals' calculated surface energies exceed their liquids' measured surface tensions), were 1.3 J/m² too high on average, and their differences hardly beat predicting none (1.15 against 1.26 J/m²). The work functions of 41 faces, nearly all of elements, were 0.31 eV off, and 0.11 eV too low on average. Works between other compounds, and the distance, are unchecked. About a fifth of the library was added after this comparison: most of its magnets, ordered alloys and semimetals, every crystal of over 24 atoms, and those with Pr, Nd or a noble gas.", "properties": {"work of separation": {"bar": "missed, with an error in a change of 1.18 J/m², against a bar of 0.45 and 1.44 for predicting no change", "least_change_taken_as_resolved": "1.45 J/m²"}, "contact potential": {"bar": "missed, with an error in a change of 0.41 eV, against a bar of 0.30 and 0.82 for predicting no change", "least_change_taken_as_resolved": "0.45 eV"}}}, "warnings": ["Nothing tests how far the two crystals would react in time, or whether this interface could be grown. Other faces, endings or oxygen contents can give very different values."], "substrate": {"formula": "TaO2", "space_group": "P4_2/mnm", "lattice_lengths_A": [4.948, 4.948, 2.853], "face": "(100)", "cells_in_the_ending": 1, "outer_planes_before_relaxing": "O, Ta at 1.1 Å, O at 2.1 Å, O at 2.5 Å", "on_the_relaxed_bare_face": "each element's outermost atom lies at a depth of 0.0 Å for O and 1.2 Å for Ta", "bare_work_function_eV": 4.33}, "film": {"formula": "TaN", "space_group": "P-6m2", "lattice_lengths_A": [2.931, 2.931, 2.881], "face": "(11-20)", "cells_in_the_ending": 1, "outer_planes_before_relaxing": "TaN, TaN at 1.5 Å, TaN at 2.9 Å", "on_the_relaxed_bare_face": "each element's outermost atom lies at a depth of 0.0 Å for Ta and 0.1 Å for N", "note": "The lattice lengths are the unstrained crystal's, and the bare levels the strained film's.", "bare_work_function_eV": 4.62}, "fit": "1 cell of TaN(11-20) on 1 of TaO₂(100), with [0001] along [001], in 14.1 Å² and 31 atoms; the film is strained by −0.9% and −2.5% in the plane and +1.0% along its normal", "values": {"work_of_separation_J_per_m2": 4.98, "shortest_distance_across_A": 2.11, "contact_potential_eV": 0.29}, "standard_errors": {}, "definitions": {"work_of_separation_J_per_m2": "The energy to part the interface into two relaxed slabs, with the film still strained.", "shortest_distance_across_A": "The shortest distance between an atom of the substrate and one of the film.", "contact_potential_eV": "The film's work function less the substrate's, on the bare faces that join."}, "search": ["the learned potential PET-MAD, with D3's dispersion, relaxed 32 placings, and has a work of separation of 4.70 J/m² for this one", "TaO₂ ends, before relaxing and in one cell of its face, in O, Ta at 1.1 Å, O at 2.1 Å, O at 2.5 Å", "TaN ends, before relaxing and in one cell of its face, in TaN, TaN at 1.5 Å, TaN at 2.9 Å"], "other_endings": [], "bonding": "shortest distance across 2.11 Å (Ta–O, the film's atom first); contacts within 1.17 times their covalent radii and 0.7 Å of both atoms' shortest: Ta–O 14.2 per nm² at 2.11 Å, N–Ta 14.2 per nm² at 2.25 Å", "structure": {"cell_A": [[2.853, 0.0, 0.0], [0.0, 4.948, 0.0], [0.0, 0.0, 36.0]], "symbols": "O Ta O O Ta O O Ta O O Ta O O Ta O Ta N Ta N Ta N Ta N Ta N Ta N Ta N Ta N", "substrate_atoms": 15, "positions_from_the_learned_potential_A": [[1.43, 0.39, 6.56], [0.0, 4.9, 7.79], [1.43, 3.62, 8.48], [2.85, 1.28, 9.14], [1.43, 2.45, 10.17], [2.85, 3.62, 11.14], [1.42, 1.1, 11.59], [0.0, 0.0, 12.63], [1.43, 3.81, 13.58], [2.85, 1.42, 14.04], [1.42, 2.48, 15.12], [2.85, 3.67, 15.92], [1.42, 1.01, 16.49], [2.85, 0.03, 17.63], [1.42, 3.39, 17.95], [2.85, 4.91, 29.44], [1.42, 3.43, 29.38], [2.85, 2.56, 28.07], [1.42, 0.89, 28.06], [2.85, 0.07, 26.56], [1.42, 3.36, 26.54], [2.85, 2.55, 25.09], [1.42, 0.9, 25.09], [2.85, 0.08, 23.61], [1.42, 3.37, 23.61], [2.85, 2.55, 22.14], [1.42, 0.89, 22.14], [2.85, 0.07, 20.66], [1.42, 3.36, 20.68], [2.85, 2.55, 19.23], [1.42, 0.89, 19.15]], "relaxed_positions_A": [[1.43, 0.39, 6.56], [0.0, 4.9, 7.79], [1.43, 3.62, 8.48], [2.85, 1.28, 9.14], [1.43, 2.45, 10.17], [2.85, 3.62, 11.14], [1.42, 1.1, 11.59], [0.0, 0.0, 12.63], [1.42, 3.85, 13.57], [2.85, 1.43, 14.03], [1.42, 2.45, 15.15], [2.85, 3.66, 15.9], [1.42, 1.03, 16.48], [2.85, 0.0, 17.66], [1.42, 3.38, 17.95], [2.85, 4.86, 29.49], [1.43, 3.38, 29.43], [2.85, 2.5, 28.12], [1.42, 0.83, 28.11], [2.85, 0.02, 26.61], [1.42, 3.31, 26.59], [2.85, 2.5, 25.14], [1.42, 0.85, 25.13], [2.85, 0.02, 23.65], [1.42, 3.32, 23.65], [2.85, 2.5, 22.17], [1.42, 0.84, 22.17], [2.85, 0.03, 20.68], [1.42, 3.31, 20.7], [2.85, 2.5, 19.24], [1.42, 0.85, 19.18]], "largest_force_eV_per_A": 0.024}, "run_times": ["structure search with the learned potential PET-MAD and D3 (31 atoms): 97 s on 16 vCPUs (AMD EPYC).", "r²SCAN+rVV10 relaxation of a slab in our DFT code, 3 runs (15 to 31 atoms): 21 to 88 s each on 16 vCPUs (AMD EPYC, Intel Xeon).", "r²SCAN+rVV10 single point of a slab in our DFT code, 3 runs (15 to 31 atoms): 11 to 76 s each on 16 vCPUs (AMD EPYC, Intel Xeon)."]}